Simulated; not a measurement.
{"step": "N2H4* + F* → NH2NH* + HF*", "covered_by": "F*, 12 in the cell, or 10.8 a nm²", "face": "Mo(321)", "about": "Part of a network of reactions for the thermal atomic layer deposition of Mo on itself. The slab was cut from the crystal at rev-vdW-DF2's lattice (a = 3.149 Å), and is 8.2 Å thick, with its lowest 45% of atoms held. It has narrow (110) terraces, between close-packed steps. In rev-vdW-DF2's tests of this slab with Cl, CO and an adatom, a finer k-mesh than the energies' moved an energy of adsorption by up to 0.02 eV (0.9%), a wider cell (where the site was the same) by 0.010 eV (0.5%), and more held layers by 0.007 eV (0.4%), where the percentages are of those energies' mean size.", "method": "Plane-wave PAW DFT in our DFT code. rev-vdW-DF2 made the structures and vibrations, from starts that learned potentials proposed, and r²SCAN+rVV10, optB88-vdW and RPBE are single points on those structures. optB88-vdW is close kin to rev-vdW-DF2, so their agreement shows little. RPBE has no dispersion, so it binds large fragments too weakly, to the slab and to each other. A star marks what is adsorbed. Energies are electronic, with no zero-point energy unless they say so. PET-MAD ran with D3 dispersion. The slab is Mo66, with its lowest 30 atoms held, in a cell of 1.11 nm² by 25 Å, with a dipole correction. Its k-mesh is 2×2 shifted for structures and 3×3 for energies, which are extrapolated from a Gaussian smearing of 0.2 eV. Each energy had a search for lower electronic states. rev-vdW-DF2's also tested for a magnet, and the other methods have spin only where it found one. In a bond or a structure the slab's atoms are marked (s) and the layer's (l), and z is from the slab's highest atom under the layer alone. Atoms count as bonded within 1.22 times the sum of their covalent radii plus 0.1 Å, and hollows of different stacking aren't told apart. Wavenumbers are with the slab held still, so by the reduced mass the stretch of a bond to one of its atoms is too low, by up to about half where that atom is much the lighter. The layer is held still too, so the stretch of a heavy atom's bond to one of its light atoms can be several times too low. The layer's copies are spectators, and whatever the equation names is added to them. Every structure has that same count, which stay whole on the slab but are arranged anew, and its energy is taken against the layer alone, as its own search arranged it, which needn't be the lowest way. What is added can squeeze the spectators into the rest of a small cell, which can cost more than on a wide face at this coverage. Only a metal atom that is added, bare or in a complex, may bond to spectators, and not if one of its ligands is their like. Any other bond to one counts as another species, and so as another step. Whether such a layer would form, or last at a process's temperature, isn't tested here. Each reactant and product is at its lowest found, in a cell of its own with the whole layer.", "the_layer_alone_in_rev-vdW-DF2": {"copies_by_their_bonds": {"F to 2 Mo": 6, "F to 3 Mo": 6}}, "search": "The learned potential PET-MAD began 18 scans and 40 guesses with the bonds half made, tried tops in 80 further arrangements of the spectators, and refined the lowest. DFT tried 2 of its lowest paths, and a lower one may exist. Moves between sites, of the spectators too, are taken to be faster than the step.", "known_errors": ["Against 15 barriers of small molecules on Ru, Rh, Ir and NiAl, derived from measurements (three are those of functionals that match molecular beams, one of them RPBE), the mean absolute error was 0.41 eV (46% of the mean size) in rev-vdW-DF2, 0.50 (55%) in r²SCAN+rVV10, 0.35 (39%) in optB88-vdW and 0.16 (18%) in RPBE. On average rev-vdW-DF2 put the 7 from the gas 0.56 eV (77%) too low, the 5 splittings on the surface 0.29 eV (31%) too low and the 3 recombinations 0.28 eV (22%) too high. In rev-vdW-DF2, 29 differences between them of over 0.2 eV (0.87 on average) were 58% off, and 86% had the right sign. So rev-vdW-DF2 missed our pass mark (0.2 eV and 25%, with differences under 50% off and 85% right in sign). RPBE met it. Trends between faces are barely tested. No measured case had a halogen, a precursor or a large ligand, or was on Mo or a silicide.", "That check is of clean faces. Among spectators only two values were checked, water's binding among O on Ru and CO's barrier to burning among O on Rh (with 0.44 of a layer, against the measured 0.5), and the mean absolute error was 0.18 eV (20% of the mean size) in rev-vdW-DF2, 0.33 (37%) in r²SCAN+rVV10, 0.18 (21%) in optB88-vdW and 0.27 (30%) in RPBE. These are too few for a pass.", "A lower arrangement may exist. A fragment that is no step's reactant has seldom had such a start.", "Of 161 random states and tops on covered faces, a search twice as long from another seed found one lower by over 0.1 eV for 29 (18%), by 1.12 eV at most, and only a higher one for 25. It found one for 1 of the 2 that had none.", "In 14 random cases with no spin in the narrower cells, VASP's r²SCAN+rVV10 gave the saddles' heights over their two ends within 0.008 eV of this program's on average (1.0% of their mean size), and 0.04 eV at worst."], "outcome": "The top is a saddle that was converged on DFT's forces, with a negative curvature along its mode. DFT relaxations from its two sides gave the structures before and after it. Those could stop at 0.05 eV/Å, so either may be a shelf and no true minimum.", "top_above_the_reactants_eV": {"covered": {"rev-vdW-DF2": 0.94, "r²SCAN+rVV10": 1.0, "optB88-vdW": 0.99, "RPBE": 0.98, "range": "0.06 eV, 6% of their mean size (0.06 eV without RPBE)"}, "clean": {"rev-vdW-DF2": 1.33, "r²SCAN+rVV10": 1.44, "optB88-vdW": 1.35, "RPBE": 1.27}}, "top_above_the_products_eV": {"covered": {"rev-vdW-DF2": 0.56, "r²SCAN+rVV10": 0.48, "optB88-vdW": 0.55, "RPBE": 0.75, "range": "0.27 eV, 46% of their mean size (0.08 eV without RPBE)"}, "clean": {"rev-vdW-DF2": 0.33, "r²SCAN+rVV10": 0.32, "optB88-vdW": 0.3, "RPBE": 0.21}}, "reaction_energy_eV": {"covered": {"rev-vdW-DF2": 0.38, "r²SCAN+rVV10": 0.52, "optB88-vdW": 0.44, "RPBE": 0.23, "range": "0.29 eV, 74% of their mean size (0.14 eV without RPBE)", "signs": "agree"}, "clean": {"rev-vdW-DF2": 0.99, "r²SCAN+rVV10": 1.12, "optB88-vdW": 1.05, "RPBE": 1.06}}, "rise_of_the_top_from_the_clean_face_eV": {"rev-vdW-DF2": 1.32, "r²SCAN+rVV10": 1.33, "optB88-vdW": 1.31, "RPBE": 1.94, "range": "0.63 eV, 43% of their mean size (0.02 eV without RPBE)", "signs": "agree"}, "rates": {"about": "By transition-state theory, at kT/h over the highest in free energy of the top and the two sides, with no tunnelling, diffusion or count of equivalent paths. Where two fragments meet, a constant is per site, and is to be multiplied by both coverages. The adsorbate's atoms vibrate harmonically on a rigid slab, with imaginary modes and those under 50 cm⁻¹ raised to that, which understates the entropy of what is loosely bound. They leave out the layer's own vibrations and the entropy of its arrangements.", "°C": [200, 300, 400], "forward": {"rev-vdW-DF2_zero_point_change_to_the_top_eV": -0.13, "rev-vdW-DF2_prefactor_over_the_top_at_300_°C_per_s": "2.4e+12", "log10_rate_constant_per_s": {"rev-vdW-DF2": [3.7, 5.3, 6.3], "r²SCAN+rVV10": [3.1, 4.7, 5.9], "optB88-vdW": [3.2, 4.8, 5.9], "RPBE": [3.3, 4.9, 6.0], "range": [0.6, 0.6, 0.4], "range_without_RPBE": [0.6, 0.6, 0.4]}}, "backward": {"rev-vdW-DF2_zero_point_change_to_the_top_eV": -0.08, "rev-vdW-DF2_prefactor_over_the_top_at_300_°C_per_s": "5.1e+11", "log10_rate_constant_per_s": {"rev-vdW-DF2": [6.6, 7.5, 8.1], "r²SCAN+rVV10": [7.4, 8.2, 8.7], "optB88-vdW": [6.8, 7.6, 8.2], "RPBE": [4.6, 5.8, 6.7], "range": [2.8, 2.4, 2.0], "range_without_RPBE": [0.8, 0.7, 0.6]}}}, "in_rev-vdW-DF2": {"apart": {"N2H4*": "N to 1 Mo (×2)", "F*": "F to 2 Mo", "HF*": "no bond to the slab", "NH2NH*": "N to 2 Mo; N to 1 Mo"}, "along_the_path": {"before": {"eV_against_the_top_on_the_structures_mesh": -0.71, "parting_N4–H6_Å": 1.03, "forming_H6–F7_Å": 2.19, "bonded": "N to 1 Mo (×2); F to 2 Mo"}, "top": {"eV_against_the_top_on_the_structures_mesh": 0.0, "parting_N4–H6_Å": 1.34, "forming_H6–F7_Å": 1.13, "bonded": "N to 1 Mo; N to 2 Mo; F to 1 Mo"}, "after": {"eV_against_the_top_on_the_structures_mesh": -0.5, "parting_N4–H6_Å": 2.98, "forming_H6–F7_Å": 0.95, "bonded": "N to 1 Mo; N to 2 Mo"}}, "at_the_top": {"bonds_to_the_slab_Å": {"N1–Mo(s)": [2.3], "N4–Mo(s)": [2.3, 2.42], "F7–Mo(s)": [2.41]}, "own_bonds_Å": {"N1–H2": 1.03, "N1–H3": 1.03, "N1–N4": 1.45, "N4–H5": 1.03, "N4–H6": 1.34, "H6–F7": 1.13}, "bader_charge_e": -0.46, "bader_charges_e": {"N1": -0.7, "H2": 0.41, "H3": 0.39, "N4": -0.83, "H5": 0.41, "H6": 0.59, "F7": -0.72}, "work_function_eV": {"the_layer_alone": 5.55, "with_it": 5.11}, "wavenumbers_cm-1": "436i 156 163 229 266 286 350 488 608 782 803 947 1067 1214 1294 1404 1442 1588 3261 3307 3395", "to_the_nearest_spectators_Å": ["H5–F(l) 2.01", "N1–F(l) 2.59", "F7–F(l) 2.68"], "structure_Å": "N1 0.00 0.00 1.78; H2 -0.21 0.65 2.56; H3 0.55 -0.79 2.13; N4 -1.21 -0.44 1.11; H5 -1.64 -1.25 1.57; H6 -1.90 0.63 1.50; F7 -2.14 1.69 1.83; Mo(s) 0.87 1.15 -0.01; Mo(s) -2.06 0.67 -0.87; Mo(s) -0.19 -1.13 -0.84; Mo(s) -1.18 2.99 0.04; F(l) -3.32 -1.76 0.58; F(l) 2.46 0.69 1.37; F(l) -1.84 4.33 1.49"}}, "notes": ["HF* is bound differently on the clean face (F to 1 Mo), so the two faces' values are of unlike states."], "run_times": ["a search for a fragment's layers with the learned potential PET-MAD (92 atoms): 2,393 s on 16 vCPUs (AMD EPYC).", "anneals by molecular dynamics, and relaxations with a learned potential, and not DFT (78 atoms): 131 s on one shared H100.", "relaxations with a learned potential, and not DFT (78 atoms): 2 s on one shared H100.", "rev-vdW-DF2 relaxation of a slab in our DFT code, 4 runs (78 atoms): 88 to 220 s each on 16 vCPUs (AMD EPYC).", "rev-vdW-DF2 single point on a slab in our DFT code, with a search for lower electronic states, 3 runs (78 to 85 atoms): 23 to 538 s each on 16 vCPUs (AMD EPYC).", "a search for a fragment's poses with the learned potential PET-MAD (72 atoms): 180 s on 16 vCPUs (AMD EPYC).", "a search for a step's saddles with the learned potential PET-MAD, 2 runs (73 to 85 atoms): 1,279 to 1,491 s each on 16 vCPUs (Intel Xeon).", "a search for a fragment's poses among spectators with the learned potential PET-MAD (84 atoms): 245 s on 16 vCPUs (AMD EPYC).", "rev-vdW-DF2 search for a saddle and its ends in our DFT code, with the learned potential PET-MAD choosing the steps (85 atoms): 1,211 s on 16 vCPUs (AMD EPYC).", "r²SCAN+rVV10 single point on a slab in our DFT code, with a search for lower electronic states, 2 runs (78 to 85 atoms): 198 to 261 s each on 16 vCPUs (AMD EPYC, Intel Xeon).", "optB88-vdW single point on a slab in our DFT code, with a search for lower electronic states, 2 runs (78 to 85 atoms): 68 to 85 s each on 16 vCPUs (AMD EPYC).", "RPBE single point on a slab in our DFT code, with a search for lower electronic states, 2 runs (78 to 85 atoms): 49 to 56 s each on 16 vCPUs (AMD EPYC).", "rev-vdW-DF2 force constants of an adsorbate by finite differences in our DFT code, 2 runs (85 atoms): 428 to 529 s each on 16 vCPUs (AMD EPYC, Intel Xeon)."]}